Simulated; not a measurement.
{"formula": "C15H10O2", "space_group": "P-1", "property": "orbital make-up of the electronic states", "method": {"name": "r²SCAN+rVV10, with Löwdin's projections of the states", "program": "our DFT code", "known_error": "In our tests on 61 crystals, our DFT code and VASP agreed within 0.05 eV on a centre and 1 point on a share nine times in ten, but another choice of orbitals often changes a share by 10 to 60% of itself, and typically moves a centre by 0.1 eV, or by 0.3 for an early metal's d and 0.7 for a metal's p."}, "notes": ["Our DFT code projects the states on free atoms' orbitals, made orthogonal by Löwdin's method, and our own script averages over energy, so counts and shares are approximate.", "A shell's centre is the mean energy of the middle 80% of its filled states, over all its element's atoms, and its marks are the means around their 10% and 90% points. Its count includes its share of the bonds, so a formally empty shell has one too.", "Energies are from the valence-band top, and states are counted down to −12 eV. A shell may have gaps between its marks, so its centre is a mean and needn't be a level. Weight in a distant band can pull a mark far out, and the centre too.", "The shares of the highest filled and the lowest empty state are means over any states that are degenerate with them. Those within 0.3 eV can differ, since a flatter band nearby can outweigh that state.", "The rest of the states lies in shells that aren't named, such as most elements' outer s, or in no orbital, as between the atoms.", "The remaining notes are on the crystal's structure and ground state.", "In a crystal of molecules, the gap in r²SCAN+rVV10 was typically 35 to 45% narrower than by G₀W₀ in our tests."], "caution": "Some of these results are doubtful; see the notes after them.", "structure": {"cell": {"a": 6.866, "b": 8.41, "c": 9.042, "alpha": 93.36, "beta": 92.9, "gamma": 98.24}, "sites": [["C", "2i", 0.0326, 0.4077, 0.169], ["C", "2i", 0.0254, 0.7213, 0.9335], ["C", "2i", 0.1046, 0.4977, 0.7815], ["C", "2i", 0.2224, 0.7593, 0.9899], ["C", "2i", 0.2534, 0.041, 0.7187], ["C", "2i", 0.2634, 0.8063, 0.5247], ["C", "2i", 0.2666, 0.8918, 0.1011], ["C", "2i", 0.3007, 0.5349, 0.835], ["C", "2i", 0.3417, 0.9155, 0.641], ["C", "2i", 0.34, 0.176, 0.3605], ["C", "2i", 0.3602, 0.6638, 0.9377], ["C", "2i", 0.3866, 0.7042, 0.4671], ["C", "2i", 0.4179, 0.2865, 0.4761], ["C", "2i", 0.4324, 0.9463, 0.1855], ["C", "2i", 0.4643, 0.075, 0.3012], ["H", "2i", 0.0829, 0.2082, 0.0243], ["H", "2i", 0.059, 0.3931, 0.7053], ["H", "2i", 0.1145, 0.806, 0.4785], ["H", "2i", 0.1865, 0.4363, 0.2075], ["H", "2i", 0.1438, 0.9544, 0.1267], ["H", "2i", 0.1869, 0.1661, 0.3211], ["H", "2i", 0.3328, 0.6184, 0.375], ["H", "2i", 0.3245, 0.3661, 0.5255], ["H", "2i", 0.4078, 0.4606, 0.7976], ["H", "2i", 0.513, 0.6909, 0.9783], ["O", "2i", 0.0928, 0.0826, 0.7052], ["O", "2i", 0.3951, 0.1205, 0.8234]], "relaxed_in": "r²SCAN+rVV10", "starting_structure": "a measured one from the Crystallography Open Database"}, "values": {"filled_shells": {"C 2p": {"electrons_per_atom": 2.8, "centre_eV": -5.26, "lower_mark_eV": -10.1, "upper_mark_eV": -1.5}, "H 1s": {"electrons_per_atom": 0.7, "centre_eV": -6.22, "lower_mark_eV": -10.4, "upper_mark_eV": -3.5}, "O 2p": {"electrons_per_atom": 4.5, "centre_eV": -4.84, "lower_mark_eV": -9.2, "upper_mark_eV": -1.9}}, "shares_within_0.3_eV_of_the_valence_band_top_percent": {"C 2p": 92, "O 2p": 7, "the rest": 1}, "shares_within_0.3_eV_of_the_conduction_band_bottom_percent": {"C 2p": 86, "O 2p": 11, "the rest": 3}, "shares_of_the_highest_filled_state_percent": {"C 2p": 94, "O 2p": 5, "the rest": 1}, "shares_of_the_lowest_empty_state_percent": {"C 2p": 85, "O 2p": 12, "the rest": 2}}, "ground_state": {"method": "r²SCAN+rVV10", "program": "our DFT code", "energy_above_hull_meV_per_atom": 204, "magnetic_order": "none"}, "notes_on_the_results": {"notes": ["What a shell has below the lowest energy that is counted, as in the 2s bands of N, O and F, is left out, so its count can be short. That limit may run through a band here, so the marks and centres of C 2p and H 1s may depend on it.", "The remaining notes are on the crystal's structure and ground state.", "Its volume ends 8% smaller than in the measured structure from which it began. The calculation leaves out thermal and zero-point expansion."]}, "run_times": {"this_property": ["Our DFT code, r²SCAN+rVV10 single point with density of states (54 atoms, 36 k-points, 336-point k-mesh for the density of states): 78 s on 16 vCPUs (AMD EPYC)."]}}